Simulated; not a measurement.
{"formula": "K4Ge(P2S6)2", "space_group": "C2/c", "property": "relaxed structure and ground state", "method": {"name": "r²SCAN", "program": "VASP 6.6.1", "in_general": "The crystal is relaxed with density functional theory in VASP, a plane-wave PAW code, using r²SCAN, a meta-GGA functional, with spin. DFT starts from a learned potential's guess (PET-MAD or PET-OMat) where that lies near the starting structure, and from the starting structure too where the guess goes far. A few collinear magnetic orders are tried wherever a moment survives, and the relaxation keeps the starting symmetry unless such an order lowers it. All this is at 0 K, for perfectly ordered crystals, without zero-point energy, spin–orbit coupling, a Hubbard U or long-range dispersion forces. VASP gives the energies, forces and stresses, and our own optimiser moves the atoms and the cell, with the stress corrected for the finite cutoff."}, "values": {"volume_Å3_per_atom": 26.73, "density_g_per_cm3": 2.18, "formation_energy_eV_per_atom": -0.792, "cohesive_energy_eV_per_atom": 3.46, "band_gap_eV": 2.52, "least_direct_gap_eV": 2.57, "magnetic_order": "none"}, "structure": {"cell": {"a": 12.302, "b": 7.928, "c": 23.411, "beta": 100.43}, "sites": [["K", "8f", 0.1009, 0.083, 0.1834], ["K", "8f", 0.1862, 0.4797, 0.5446], ["Ge", "4e", 0, 0.5379, 0.25], ["P", "8f", 0.0975, 0.2906, 0.8744], ["P", "8f", 0.1472, 0.4347, 0.3834], ["S", "8f", 0.0403, 0.3035, 0.4186], ["S", "8f", 0.0628, 0.3252, 0.6796], ["S", "8f", 0.0782, 0.2113, 0.9511], ["S", "8f", 0.1411, 0.3746, 0.292], ["S", "8f", 0.1927, 0.1603, 0.8303], ["S", "8f", 0.1964, 0.0758, 0.5783]], "relaxed_in": "r²SCAN", "starting_structure": "a measured one from the Crystallography Open Database", "before_relaxation": {"space_group": "C2/c", "cell": {"a": 12.169, "b": 7.838, "c": 23.185, "beta": 100.19}, "sites": [["K", "8f", 0.0974, 0.0821, 0.1841], ["K", "8f", 0.1862, 0.4786, 0.5458], ["Ge", "4e", 0, 0.5367, 0.25], ["P", "8f", 0.0955, 0.2906, 0.874], ["P", "8f", 0.1473, 0.4357, 0.3834], ["S", "8f", 0.0406, 0.3019, 0.4192], ["S", "8f", 0.0655, 0.3275, 0.6797], ["S", "8f", 0.0764, 0.2097, 0.9511], ["S", "8f", 0.1413, 0.3722, 0.2922], ["S", "8f", 0.1899, 0.159, 0.8285], ["S", "8f", 0.1951, 0.0711, 0.5783]]}}, "measured": ["Measured at an unlisted temperature: a = 12.169 Å, b = 7.838 Å, c = 23.185 Å and β = 100.19° (Morris et al., Journal of the American Chemical Society, 2012; COD 4119038). The relaxed volume is 3.2% larger. In the measured cell, the relaxed fractional coordinates put every atom within 0.05 Å of its measured place."], "notes_on_the_results": {"notes": ["Relaxed K₄Ge(P₂S₆)₂: space group C2/c, 42 atoms in the primitive cell, 26.73 Å³ per atom, 2.18 g/cm³", "Neighbours: K1 has 8 S at 3.17 to 3.93 Å [1 more S at 4.06 Å]. K2 has 10 S at 3.30 to 4.01 Å [2 more S at 4.79 to 4.91 Å]. Ge has 4 S (2 at 2.23 and 2 at 2.24 Å) [GeS₄ tetrahedron, angles 105 to 122°]. P1 and P2 have 3 S at 1.96 to 2.18 Å and 1 P at 2.26 Å. S1 and S6 have 1 P at 1.97 Å and 3 K at 3.17 to 3.51 Å. S2 has 1 P at 2.16 Å, 1 Ge at 2.23 Å (P–S–Ge 95°) and 2 K at 3.27 and 3.94 Å. S3 and S5 have 1 P at 1.96 to 1.99 Å and 3 K (2 at 3.31 to 3.42 and 1 at 3.90 to 3.93 Å). S4 has 1 P at 2.18 Å, 1 Ge at 2.24 Å (P–S–Ge 101°) and 3 K (1 at 3.41, 1 at 3.53 and 1 at 3.89 Å). The shortest K–P distance is 3.73 Å.", "Formation energy: −0.792 eV per atom, from bcc K (space group Im-3m), Ge (space group Fd-3m), black P (space group Cmce; measured enthalpies usually start from red P or else from white P, which lies higher) and orthorhombic S₈ (space group Fddd).", "Magnetism: no moments survive from a start with parallel spins.", "Band gap (r²SCAN): 2.52 eV, indirect, from a point near k = (0.47, 0, −0.47) to a point near k = (0, 0.17, 0). At their nearest, the two edges' k-points lie 0.29 Å⁻¹ apart. The least direct gap is 2.57 eV, at Γ. Here k is in the reciprocal axes of the conventional cell."]}, "run_times": {"this_calculation": ["The learned potential PET-MAD, first guess at the structure, which DFT may not use (42 atoms): 14 s on 4 vCPUs (AMD EPYC).", "VASP, r²SCAN single point, 2 runs (42 atoms): 8.9 min (24 k-points) and 12 min (9 k-points, spin-polarised, light settings) on 16 vCPUs (AMD EPYC).", "The learned potential PET-OMat, finite-difference Hessian to precondition DFT's relaxation (42 atoms): 12 s on 4 vCPUs (AMD EPYC).", "VASP, r²SCAN relaxation (42 atoms, 9 k-points, 3 steps): 17 min on 16 vCPUs (AMD EPYC).", "VASP, r²SCAN single point with band energies (42 atoms, 12 k-points, bands at 62 k-points): 41 min on 16 vCPUs (AMD EPYC).", "Together these used 21 vCPU-hours."]}}